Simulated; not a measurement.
{"formula": "Mn2NiAuN", "space_group": "P4/mmm", "property": "electric field gradients and quadrupole couplings", "method": {"name": "r²SCAN", "program": "our DFT code", "known_error": "These runs use our DFT code's usual PAW data, as the ground state did."}, "notes": ["The gradients are for atoms at rest. Vzz is the tensor's principal value of largest size. A coupling is the size of eQVzz/h, for the isotope's tabulated quadrupole moment Q (Stone, IAEA, INDC(NDS)-0833, 2021).", "Spin–orbit coupling is left out, which can move the gradients at and beside Au. In our tests it moved some heavy elements' by next to nothing, and Bi's in Bi₂Se₃ by over half.", "The gradients are those of the magnetic state, whose order, uneven filling of the orbitals or slight distortion can give a site a gradient or an asymmetry that the structure's symmetry forbids. Where it makes a site's atoms differ, the largest is given. An NQR line leaves out the hyperfine field of that order, which would split it.", "The remaining notes are on the crystal's structure and ground state.", "r²SCAN can give a metal moments that are too large, or that the real one lacks, and can choose the wrong order.", "r²SCAN's large moments on Mn made several metals' volumes over 5% too large in our tests."], "caution": "Some of these results are doubtful; see the notes after them.", "values": {"sites": {"Mn": {"Vzz_1e21_V_per_m2": -7.09, "asymmetry": 0.18, "isotope": "55Mn", "quadrupole_coupling_size_MHz": 56.6, "highest_NQR_line_MHz": 16.9}, "Ni": {"Vzz_1e21_V_per_m2": 1.3, "asymmetry": 0.0, "isotope": "61Ni", "quadrupole_coupling_size_MHz": 5.1, "highest_NQR_line_MHz": 2.55}, "Au": {"Vzz_1e21_V_per_m2": -6.83, "asymmetry": 0.0, "Vzz_axis": "along c", "isotope": "197Au", "quadrupole_coupling_size_MHz": 90.3, "highest_NQR_line_MHz": 45.2}, "N": {"Vzz_1e21_V_per_m2": 0.96, "asymmetry": 0.0, "isotope": "14N", "quadrupole_coupling_size_MHz": 0.475, "highest_NQR_line_MHz": 0.356}}}, "structure": {"cell": {"a": 4.02, "c": 3.826}, "sites": [["Mn", "2e", 0, 0.5, 0.5], ["Ni", "1a", 0, 0, 0], ["Au", "1c", 0.5, 0.5, 0], ["N", "1b", 0, 0, 0.5]], "relaxed_in": "r²SCAN", "starting_structure": "a calculated one from the Open Quantum Materials Database"}, "ground_state": {"method": "r²SCAN", "program": "our DFT code", "energy_above_hull_meV_per_atom": 0, "magnetic_order": "antiferromagnetic"}, "notes_on_the_results": {"notes": ["By Löwdin's projections in our DFT code, Au's d orbitals hold 9.70 electrons, and dxy + dx²−y² − (dxz + dyz)/2 − dz² is +0.02, with z along the axis of Vzz. These counts move charge from anions to cations, so they compare only between sites with like neighbours, and to about 0.03 electron. A positive imbalance makes Vzz more positive, but uneven p orbitals, which aren't counted, often outweigh it.", "The gradient at Au is less sure than the known error says. Those of linear gold(I) were 11 to 38% too small, and those of square-planar gold(III) up to 1.9 mm/s off, most of all where the measured one is near zero.", "The gradient at Ni is less sure than the known error says. In our repeats of gradients over 0.3 × 10²¹ V/m² that passed our other checks, our DFT code's and VASP's sizes differed by over a quarter at 17 of 48 sites of Ni, against 4% of the sites of most other elements.", "At Mn, Ni and N, a coarser mesh of k-points may change the gradient by up to a quarter, or by 0.04 × 10²¹ V/m² where it is small."]}, "run_times": {"this_property": ["Our DFT code, r²SCAN single point with electric field gradients (10 atoms, 3,150 k-points, spin-polarised): 68 s on 16 vCPUs (Intel Xeon).", "Our DFT code, r²SCAN single point with electric field gradients on a coarser k-mesh as a check (10 atoms, 1,452 k-points, spin-polarised): 3.3 min on 4 vCPUs (Intel Xeon).", "Our DFT code, r²SCAN single point (10 atoms, 720 k-points, spin-polarised): 56 s on 4 vCPUs (AMD EPYC).", "Together these used 35 vCPU-minutes."]}}